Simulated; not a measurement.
{"formula": "Zr5Rh6Zn", "space_group": "Immm", "property": "electric field gradients and quadrupole couplings", "method": {"name": "r²SCAN", "program": "dft", "known_error": "In our tests on 74 crystals, 83 quadrupole couplings of various elements lay typically 10% from the measured ones, and within 25% four times in five, though small ones can be far off."}, "notes": ["The gradients are for atoms at rest. Vzz is the tensor's principal value of largest size. A coupling is the size of eQVzz/h, for the isotope's tabulated quadrupole moment Q (Stone, IAEA, INDC(NDS)-0833, 2021). A site's number counts its element's sites in the structure's order."], "values": {"sites": {"Zr1": {"Vzz_1e21_V_per_m2": -4.54, "asymmetry": 0.65, "isotope": "91Zr", "quadrupole_coupling_size_MHz": 19.3, "highest_NQR_line_MHz": 5.42}, "Zr2": {"Vzz_1e21_V_per_m2": -1.37, "asymmetry": 0.76, "isotope": "91Zr", "quadrupole_coupling_size_MHz": 5.85, "highest_NQR_line_MHz": 1.61}, "Zr3": {"Vzz_1e21_V_per_m2": 2.06, "asymmetry": 0.12, "isotope": "91Zr", "quadrupole_coupling_size_MHz": 8.75, "highest_NQR_line_MHz": 2.62}, "Rh1": {"Vzz_1e21_V_per_m2": 5.84, "asymmetry": 0.29}, "Rh2": {"Vzz_1e21_V_per_m2": -3.91, "asymmetry": 0.7}, "Zn": {"Vzz_1e21_V_per_m2": 0.83, "asymmetry": 0.38, "Vzz_axis": "along b (towards a neighbouring Zr)", "isotope": "67Zn", "quadrupole_coupling_size_MHz": 2.45, "highest_NQR_line_MHz": 0.715}}}, "structure": {"cell": {"a": 4.646, "b": 6.274, "c": 13.981}, "sites": [["Zr", "2a", 0, 0, 0], ["Zr", "4i", 0, 0, 0.3437], ["Zr", "4j", 0.5, 0, 0.1694], ["Rh", "4h", 0, 0.2574, 0.5], ["Rh", "8l", 0, 0.2477, 0.1662], ["Zn", "2d", 0.5, 0, 0.5]], "relaxed_in": "r²SCAN", "starting_structure": "a calculated one from the Alexandria database"}, "ground_state": {"method": "r²SCAN", "program": "dft", "energy_above_hull_meV_per_atom": 76, "magnetic_order": "none"}, "notes_on_the_results": {"notes": ["At Zr1, Zr2, Zr3, Rh1 and Rh2, a coarser mesh of k-points may change the gradient by up to a quarter, or by 0.04 × 10²¹ V/m² where it is small."]}, "run_times": {"this_property": ["r²SCAN single point with electric field gradients, 2 runs (12 atoms): 7 s (480 k-points) and 48 s (960 k-points) on 16 vCPUs."]}}